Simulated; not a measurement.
{"formula": "W3CrB3", "space_group": "Cmcm", "property": "electric field gradients and quadrupole couplings", "method": {"name": "r²SCAN", "program": "dft", "known_error": "In our tests on 74 crystals, 83 quadrupole couplings of various elements lay typically 10% from the measured ones, and within 25% four times in five, though small ones can be far off."}, "notes": ["The gradients are for atoms at rest. Vzz is the tensor's principal value of largest size. A coupling is the size of eQVzz/h, for the isotope's tabulated quadrupole moment Q (Stone, IAEA, INDC(NDS)-0833, 2021). A site's number counts its element's sites in the structure's order.", "Spin–orbit coupling is left out, which can move the gradients at and beside W. In our tests it moved some heavy elements' by next to nothing, and Bi's in Bi₂Se₃ by over half.", "We haven't compared a gradient at W1 and W2 with measurement, so the known error doesn't cover it.", "The remaining notes are on the crystal's structure and ground state.", "r²SCAN puts the magnetic metals Cr, Fe and Co too low in energy beside many of their compounds, so one that has been made can seem unstable, most of all where that element is among its competing phases."], "caution": "Some of these results are doubtful; see the notes after them.", "structure": {"cell": {"a": 3.101, "b": 8.592, "c": 11.014}, "sites": [["W", "4c", 0, 0.0068, 0.25], ["W", "8f", 0, 0.2951, 0.1077], ["Cr", "4a", 0, 0, 0], ["B", "4c", 0, 0.7149, 0.25], ["B", "8f", 0, 0.404, 0.6088]], "relaxed_in": "r²SCAN", "starting_structure": "a calculated one, made by putting other elements into a structure from the Materials Project or the Crystallography Open Database and relaxing it with the learned potential PET-OMat"}, "values": {"sites": {"W1": {"Vzz_1e21_V_per_m2": -14.4, "asymmetry": 0.54}, "W2": {"Vzz_1e21_V_per_m2": 12.3, "asymmetry": 0.02}, "Cr": {"Vzz_1e21_V_per_m2": 3.41, "asymmetry": 0.53, "isotope": "53Cr", "quadrupole_coupling_size_MHz": 12.4, "highest_NQR_line_MHz": 6.47}, "B1": {"Vzz_1e21_V_per_m2": -0.26, "asymmetry": 0.42, "Vzz_axis": "along a", "isotope": "11B", "quadrupole_coupling_size_MHz": 0.256, "highest_NQR_line_MHz": 0.132}, "B2": {"Vzz_1e21_V_per_m2": -0.48, "asymmetry": 0.15, "Vzz_axis": "along a", "isotope": "11B", "quadrupole_coupling_size_MHz": 0.472, "highest_NQR_line_MHz": 0.237}}}, "ground_state": {"method": "r²SCAN", "program": "dft", "energy_above_hull_meV_per_atom": 26, "magnetic_order": "none"}, "notes_on_the_results": {"notes": ["By Löwdin's projections, B1's p orbital along the axis of Vzz holds 0.93 electrons, and the two across it 0.88 each on average; B2's p orbital along the axis of Vzz holds 0.94 electrons, and the two across it 0.89 each on average. These counts move charge from anions to cations, so they compare only between sites with like neighbours, and to about 0.03 electron. In our tests an imbalance of under 0.2 electron followed the gradient poorly.", "At W1, W2 and Cr, a coarser mesh of k-points may change the gradient by up to a quarter, or by 0.04 × 10²¹ V/m² where it is small."]}, "run_times": {"this_property": ["r²SCAN single point with electric field gradients, 2 runs (14 atoms): 8 s (648 k-points) and 15 s (1,280 k-points) on 16 vCPUs (AMD EPYC).", "r²SCAN single point (14 atoms, 648 k-points): 13 s on 16 vCPUs (AMD EPYC).", "Together these used 9.6 vCPU-minutes."]}}